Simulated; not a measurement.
{"formula": "Cs2Sb", "space_group": "Pnma", "property": "relaxed structure and ground state", "method": {"name": "PBE0", "program": "dft", "in_general": "The crystal is relaxed with density functional theory in a plane-wave PAW code, using PBE0, a hybrid functional with a quarter of exact exchange, with spin. DFT starts from a learned potential's guess (PET-MAD or PET-OMat) where that lies near the starting structure, and from the starting structure too where the guess goes far. A few collinear magnetic orders are tried wherever a moment survives, and the relaxation keeps the starting symmetry unless such an order lowers it. All this is at 0 K, for perfectly ordered crystals, without zero-point energy, spin–orbit coupling, a Hubbard U or long-range dispersion forces. Here r²SCAN relaxes each crystal first and searches its magnetic orders. PBE0 then relaxes it again on a coarser k-mesh, and its energy is corrected to the usual mesh by the change that r²SCAN shows between the two. In HSE06, where we tested it, that leaves an error of about 2 meV per atom in an insulator, and up to 20 in a metal. Where both functionals give a crystal no moments and a gap of over 0.15 eV, and r²SCAN shows that the coarser mesh displaces its structure, that is corrected in the same way.", "caveats": ["Here k is in the reciprocal axes of the conventional cell. PBE0 is meant for wide gaps. In our tests, those that it put under 5 eV were 0.5 eV too wide on average, though ZnO's and AgCl's were a little too narrow."]}, "values": {"volume_Å3_per_atom": 49.81, "density_g_per_cm3": 4.31, "formation_energy_eV_per_atom": -0.5, "band_gap_eV": 1.34, "least_direct_gap_eV": 1.36, "magnetic_order": "none"}, "structure": {"cell": {"a": 16.49, "b": 6.495, "c": 11.162}, "sites": [["Cs", "4c", 0.0245, 0.25, 0.1518], ["Cs", "4c", 0.2121, 0.25, 0.8787], ["Cs", "4c", 0.2656, 0.25, 0.2134], ["Cs", "4c", 0.4449, 0.25, 0.8993], ["Sb", "4c", 0.1655, 0.25, 0.5344], ["Sb", "4c", 0.3409, 0.25, 0.5658]], "relaxed_in": "PBE0", "starting_structure": "a measured one from the Crystallography Open Database", "before_relaxation": {"space_group": "Pnma", "cell": {"a": 15.985, "b": 6.319, "c": 10.995}, "sites": [["Cs", "4c", 0.0065, 0.25, 0.1743], ["Cs", "4c", 0.2044, 0.25, 0.9059], ["Cs", "4c", 0.2561, 0.25, 0.2398], ["Cs", "4c", 0.4393, 0.25, 0.9136], ["Sb", "4c", 0.1618, 0.25, 0.5629], ["Sb", "4c", 0.3436, 0.25, 0.5916]]}}, "measured": ["Measured at an unlisted temperature: a = 15.985 Å, b = 6.319 Å and c = 10.995 Å (Hirschle and Röhr, Zeitschrift für anorganische und allgemeine Chemie 626, 1992, 2000; COD 1526333). The relaxed volume is 7.6% larger. In the measured cell, the relaxed fractional coordinates put the farthest atom 0.38 Å from its measured place."], "notes_on_the_results": {"notes": ["Relaxed Cs₂Sb: space group Pnma, 24 atoms in the primitive cell, 49.81 Å³ per atom, 4.31 g/cm³", "Neighbours: Cs1 has 3 Sb (1 at 3.88 and 2 at 4.05 Å) and 7 Cs at 4.03 to 4.76 Å. Cs2 has 5 Cs (4 at 3.75 to 3.85 and 1 at 4.34 Å) and 6 Sb at 3.92 to 4.20 Å. Cs3 has 6 Cs (4 at 3.75 to 4.03 and 2 at 4.53 to 4.59 Å) and 6 Sb at 3.94 to 4.13 Å. Cs4 has 4 Sb (1 at 3.71, 2 at 4.02 and 1 at 4.10 Å) and 6 Cs at 3.85 to 4.59 Å. Sb1 has 1 Sb at 2.91 Å and 9 Cs at 3.71 to 4.20 Å [1 more Cs at 4.86 Å]. Sb2 has 1 Sb at 2.91 Å and 10 Cs at 3.88 to 4.13 Å.", "DFT ends in this structure both from the starting structure and from a learned potential's guess. Those two relaxations were in r²SCAN, from whose result PBE0 went on.", "Formation energy: −0.500 eV per atom, from bcc Cs (space group Im-3m) and rhombohedral Sb (space group R-3m).", "Magnetism: no moments.", "r²SCAN had relaxed the crystal to 49.53 Å³ per atom.", "Band gap (PBE0): 1.34 eV, indirect, from a point near k = (0.28, 0.23, 0.04) to Γ. At their nearest, the two edges' k-points lie 0.25 Å⁻¹ apart. The least direct gap is 1.36 eV, at Γ. On this structure r²SCAN's gap is 0.47 eV, and its least direct gap is 0.49 eV. Here k is in the reciprocal axes of the conventional cell. PBE0 is meant for wide gaps. In our tests, those that it put under 5 eV were 0.5 eV too wide on average, though ZnO's and AgCl's were a little too narrow."]}, "run_times": {"this_calculation": ["r²SCAN single point, 3 runs (24 atoms): from 17 s (8 k-points) to 45 s (8 k-points, spin-polarised) on 4 vCPUs (AMD EPYC), summing to 1.8 min.", "r²SCAN single point (24 atoms, 48 k-points): 19 s on 16 vCPUs (AMD EPYC).", "r²SCAN relaxation, 3 runs (24 atoms): from 18 s (36 k-points, 2 steps) to 59 s (12 k-points, 5 steps) on 16 vCPUs, summing to 2.1 min.", "PBE0 relaxation (24 atoms, 8 k-points, 7 steps): 3.8 min on 32 vCPUs (Intel Xeon).", "r²SCAN single point with band energies, 3 runs (24 atoms, 24 k-points): from 23 s (bands at 24 k-points) to 28 s (bands at 54 k-points) on 16 vCPUs, summing to 76 s.", "PBE0 single point (24 atoms, 4 k-points): 24 s on 32 vCPUs (Intel Xeon).", "PBE0 single point with band energies (24 atoms, 4 k-points, bands at 2 k-points): 54 s on 32 vCPUs (AMD EPYC).", "Together these used 3.8 vCPU-hours."]}}